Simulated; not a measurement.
{"formula": "Nb4VW3", "space_group": "Pmmm", "property": "plasma frequency and Fermi velocity", "method": {"name": "r²SCAN", "program": "The DFT code and BoltzTraP2 26.3.1", "known_error": "In our tests on 28 metals, its plasma frequencies missed the measured ones by 13% in the median and were mostly too high, most of all in the magnets Fe and FeSn, at 1.7 and 2.6 times the measured."}, "notes": ["BoltzTraP2 interpolated the bands from 6265 irreducible k-points. The sums over the Fermi surface are at 300 K, without spin–orbit coupling. The plasma frequency is Drude's, unscreened. All electrons are taken to have one mean free path λ, which isn't calculated. Correlations that make electrons heavier are left out.", "These are the figures of the magnetic order that is given, and can change much with that order.", "The remaining notes are on the crystal's structure and ground state.", "A non-collinear magnetic order, of which none was calculated, may be lower.", "r²SCAN can give a metal moments that are too large, or that the real one lacks, and can choose the wrong order."], "caution": "The crystal's structure or ground state is in some doubt; see the notes after the results.", "values": {"plasma_frequency_eV": 5.21, "rms_fermi_velocity_1e5_m_per_s": 4.53, "resistivity_times_mean_free_path_1e-16_ohm_m2": 9.25, "lowest_plasma_frequency_eV": 4.19, "highest_plasma_frequency_eV": 6.21, "resistivity_times_mean_free_path_along_best_axis_1e-16_ohm_m2": 6.89, "resistivity_times_mean_free_path_along_worst_axis_1e-16_ohm_m2": 13.4}, "structure": {"cell": {"a": 3.224, "b": 4.553, "c": 9.104}, "sites": [["Nb", "1a", 0, 0, 0], ["Nb", "1c", 0, 0, 0.5], ["Nb", "2r", 0, 0.5, 0.25], ["V", "1f", 0.5, 0.5, 0], ["W", "1h", 0.5, 0.5, 0.5], ["W", "2s", 0.5, 0, 0.2465]], "relaxed_in": "r²SCAN", "starting_structure": "a calculated one from the Alexandria database"}, "ground_state": {"method": "r²SCAN", "program": "dft", "energy_above_hull_meV_per_atom": 45, "magnetic_order": "antiferromagnetic", "kind_of_order_is_decided_in_this_method": false}, "notes_on_the_results": {"notes": ["The plasma frequency is 6.21 eV along a, 5.04 along b and 4.19 along c, with a root mean square of 5.21. On their own k-mesh, these sums have 0.85 states per eV and atom at the Fermi level.", "The resistivity times λ is 6.89 × 10⁻¹⁶ Ω m² along a, 9.57 along b and 13.4 along c, with a harmonic mean of 9.25.", "The remaining notes are on the crystal's structure and ground state.", "The magnetic order is undecided, since the lowest states are too close to rank with confidence."]}, "run_times": {"this_property": ["r²SCAN single point with band energies, 31 runs (16 atoms, 320 k-points, spin-polarised): from 30 s (bands at 332 k-points) to 2.1 min (bands at 320 k-points) on 16 vCPUs, summing to 35 min.", "BoltzTraP2, band interpolation and Boltzmann transport, 5 runs (16 atoms, 32 bands): from 12 s (60 irreducible k-points) to 74 s (2,300 irreducible k-points) on 4 vCPUs (AMD EPYC), summing to 2.3 min.", "BoltzTraP2, band interpolation and Boltzmann transport (16 atoms, 32 bands, 6,265 irreducible k-points): 2.3 min on 32 vCPUs (AMD EPYC).", "Together these used 11 vCPU-hours."]}}